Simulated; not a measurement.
{"formula": "RbAu", "space_group": "Pm-3m", "property": "Bader charges", "method": {"name": "r²SCAN, with Bader's analysis of the density", "program": "our DFT code", "known_error": "In our tests on over 100 crystals, our DFT code's and VASP's mean charges of an element differed by 0.01 e in the median, and by about 0.3 e at most, in perchlorates, where our DFT code's match a calculation with all the electrons."}, "notes": ["A Bader charge is not an oxidation state: in a salt it's usually smaller, and in an alloy it also counts how the atoms share the space.", "Our own script averages the atoms' charges, and gives any maximum of the density on a bond between two like atoms of a non-metal or metalloid to those atoms.", "The values leave out spin–orbit coupling.", "The remaining notes are on the crystal's structure and ground state.", "A real form can lie above another if it is made at high pressure or temperature. DFT can also misrank two forms, as r²SCAN puts rutile above anatase, and hcp Co above bcc.", "In an intermetallic compound, boride, carbide or silicide of a transition metal, the gap in r²SCAN can be too wide as well as too narrow."], "caution": "The crystal's structure or ground state is in some doubt; see the notes after the results.", "structure": {"cell": {"a": 4.098}, "sites": [["Rb", "1a", 0, 0, 0], ["Au", "1b", 0.5, 0.5, 0.5]], "relaxed_in": "r²SCAN", "starting_structure": "a measured one from the Crystallography Open Database"}, "values": {"mean_charges_e": {"Rb": 0.78, "Au": -0.78}, "mean_basin_volumes_Å3": {"Rb": 27.0, "Au": 41.8}}, "ground_state": {"method": "r²SCAN", "program": "our DFT code", "energy_above_hull_meV_per_atom": 24, "magnetic_order": "none"}, "notes_on_the_results": {"notes": ["The remaining notes are on the crystal's structure and ground state.", "The crystal lies 24 meV per atom above another structure of this formula, one from Alexandria in space group Cmcm."]}, "run_times": {"this_property": ["Our DFT code, r²SCAN single point with Bader charges (2 atoms, 9×9×9 k-mesh): 2 s on 4 vCPUs (AMD EPYC)."]}}